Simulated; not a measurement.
{"formula": "YbPdF6", "space_group": "R-3", "property": "Bader charges", "method": {"name": "r²SCAN, with Bader's analysis of the density", "program": "our DFT code", "known_error": "In our tests on over 100 crystals, our DFT code's and VASP's mean charges of an element differed by 0.01 e in the median, and by about 0.3 e at most, in perchlorates, where our DFT code's match a calculation with all the electrons."}, "notes": ["Sites are numbered by element in the order of the structure's list, and are given only where an element's atoms differ by 0.05 e or more.", "A range is over the atoms of one site, which the magnetic order or its distortion makes unlike.", "A Bader charge is not an oxidation state: in a salt it's usually smaller, and in an alloy it also counts how the atoms share the space.", "Our own script averages the atoms' charges, and gives any maximum of the density on a bond between two like atoms of a non-metal or metalloid to those atoms.", "The values leave out spin–orbit coupling.", "The remaining notes are on the crystal's structure and ground state.", "r²SCAN binds trivalent Yb too weakly, by about 0.6 eV for each Yb atom beyond its usual error, and divalent YbCl₂ by 0.4, in our tests against measurement. It also puts Yb's filled 4f levels too high, which narrows the gap of a compound of divalent Yb or closes it.", "Beside the open 4f shell of trivalent Ce, Eu or Yb, the gap in r²SCAN usually opens at the 4f levels, and was 4 to 8 times too narrow in our tests on five oxides.", "r²SCAN can choose the wrong magnetic order, or give one to a crystal that really has none."], "caution": "The crystal's structure or ground state is in some doubt; see the notes after the results.", "values": {"mean_charges_e": {"Yb": 2.33, "Pd": 1.7, "F": -0.67}, "charges_of_unlike_sites_e": {"F": {"from": -0.71, "to": -0.65}}, "mean_basin_volumes_Å3": {"Yb": 12.5, "Pd": 12.0, "F": 15.5}}, "structure": {"cell": {"a": 5.271, "c": 14.728}, "sites": [["Yb", "3a", 0, 0, 0], ["Pd", "3b", 0, 0, 0.5], ["F", "18f", 0.022, 0.3186, 0.5811]], "relaxed_in": "r²SCAN", "starting_structure": "a calculated one from the Alexandria database"}, "ground_state": {"method": "r²SCAN", "program": "our DFT code", "energy_above_hull_meV_per_atom": 84, "magnetic_order": "ferrimagnetic"}, "notes_on_the_results": {"notes": ["The remaining notes are on the crystal's structure and ground state.", "A distortion to a lower symmetry strains the crystal by up to 2.3% and shifts atoms by up to 0.07 Å, which is averaged out in the structure that is given."]}, "run_times": {"this_property": ["Our DFT code, r²SCAN single point with Bader charges (8 atoms, 7×7×7 k-mesh, spin-polarised): 61 s on 16 vCPUs (AMD EPYC)."]}}